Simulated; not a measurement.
{"formula": "Ni2RuGa3", "space_group": "P4/mmm", "property": "relaxed structure and formation energy", "method": {"name": "r²SCAN", "program": "dft", "known_error": "On alloys and other crystals with few anions or none in our tests, it missed measured formation enthalpies by 0.05 eV per atom and volumes by 1.5% on average. Its competing phases and elements may have used any of our builds. Put on one zero, their energies agreed within 0.13 meV per atom in nine of ten, but about one magnetic run in fifty ended in another state."}, "notes": ["A learned potential took the relaxation's first steps, and DFT finished it. No distortion of lower symmetry was looked for, except any that an order of spins or orbitals brings, so the crystal may be unstable against one.", "The hull is built from a list of measured and predicted phases of these elements, in the same method. Most of those were relaxed by a learned potential and then loosely by DFT, which in a few left the potential's cell as it was.", "In our tests the cohesive energies of 22 transition metals missed by 0.4 eV per atom on average, and a compound carries its elements' errors in proportion.", "The states at the Fermi level are averaged over about 0.1 eV.", "A label such as Ga1 counts that element's sites, in the structure's order.", "The formation energy is relative to ferromagnetic fcc Ni, hcp Ru and α-Ga.", "Our list of phases has no other structure of this formula, so none was compared."], "values": {"formation_energy_eV_per_atom": -0.367, "energy_above_hull_meV_per_atom": 38, "cohesive_energy_eV_per_atom": 4.39, "band_gap_eV": 0.0, "states_at_fermi_level_per_eV_per_atom": 0.34, "unenhanced_sommerfeld_coefficient_mJ_per_K2_per_mol_of_atoms": 0.79, "density_g_per_cm3": 9.46, "volume_Å3_per_atom": 12.51, "magnetic_order": "none", "dimensions_of_bonding": 3, "is_polar": false, "nearest_neighbours_Å": {"Ni–Ga": 2.5, "Ru–Ga": 2.56}, "neighbours": {"Ni": "8 Ga (4 at 2.50 and 4 at 2.55 Å), 1 Ni at 2.64 Å and 1 Ru at 2.85 Å", "Ru": "8 Ga at 2.56 Å, 2 Ni at 2.85 Å and 4 Ru at 3.00 Å", "Ga1": "8 Ni at 2.50 Å and 2 Ga at 2.73 Å", "Ga2": "4 Ni at 2.55 Å, 4 Ru at 2.56 Å and 6 Ga (1 at 2.73, 1 at 2.87 and 4 at 3.00 Å)"}, "lowest_mixture_of_other_formulas": [{"formula": "NiGa", "space_group": "P6/mmm", "share_of_atoms": 0.5, "formation_energy_eV_per_atom": -0.402, "structure_is_by_analogy": true}, {"formula": "NiRu2Ga3", "space_group": "Cmmm", "share_of_atoms": 0.5, "formation_energy_eV_per_atom": -0.408, "structure_is_by_analogy": true}], "energy_above_that_mixture_meV_per_atom": 38}, "structure": {"cell": {"a": 3, "c": 8.344}, "sites": [["Ni", "2g", 0, 0, 0.342], ["Ru", "1a", 0, 0, 0], ["Ga", "1d", 0.5, 0.5, 0.5], ["Ga", "2h", 0.5, 0.5, 0.1722]], "relaxed_in": "r²SCAN", "before_relaxation": {"source": "a calculated one from the Alexandria database", "space_group": "P4/mmm", "cell": {"a": 3.036, "c": 8.454}, "sites": [["Ni", "2g", 0, 0, 0.3415], ["Ru", "1a", 0, 0, 0], ["Ga", "1d", 0.5, 0.5, 0.5], ["Ga", "2h", 0.5, 0.5, 0.1716]]}}, "notes_on_the_results": {"notes": ["The NiGa in the mixture lies 41 meV per atom below a measured form, which is in space group Pm-3m (COD 1523760).", "No lower state came from starting with parallel or opposed spins."]}, "run_times": {"relaxation_and_ground_state": ["The learned potential PET-OMat, first guess at the structure, which DFT may not use (6 atoms): 10 s on 4 vCPUs (AMD EPYC).", "r²SCAN single point, 13 runs: from 5 s (6 atoms, 128 k-points, spin-polarised) to 24 s (12 atoms, 288 k-points, spin-polarised, light settings) on 4 vCPUs (AMD EPYC), summing to 2.4 min.", "r²SCAN relaxation (6 atoms, 486 k-points, 6 steps): 14 s on 4 vCPUs (AMD EPYC).", "r²SCAN single point with band energies (6 atoms, 588 k-points, bands at 278 k-points): 10 s on 4 vCPUs (AMD EPYC).", "Together these used 12 vCPU-minutes."]}}